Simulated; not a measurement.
{"title": "Further dissociation, on bare Co(0001): first AlMe₃ monomer dissociates at its bond to Me; then the fragment gives Me to the face; and in this step the fragment gives Me to the face", "sort": "further dissociation", "process": "Steps of this sort occur in chemical vapour and atomic layer deposition. These molecules and this surface are one of many combinations that were calculated for comparison, and need not be a working process.", "equation": "AlMe* → Al* + Me*", "notation": "A star marks what is bound to the surface. Me is methyl.", "surface": "bare Co(0001), carrying the product of AlMe₃ → AlMe₂* + Me*, and then of AlMe₂* → AlMe* + Me*. Its Al atom is bonded to three Co of the face's own", "molecules": ["AlMe₃, trimethylaluminium (TMA)"], "series": [{"series": "on several surfaces: first AlMe₃ monomer dissociates at its bond to Me; then the fragment gives Me to the face; and in this step the fragment gives Me to the face", "what_changes": "the surface", "here": "bare Co(0001)"}, {"series": "on bare Co(0001): AlMe₃ monomer loses one Me after another, the first as it arrives from the gas", "what_changes": "the number of ligands already lost", "here": 2}], "method": {"slab": "The slab was cut from the bulk crystal, with 4 atomic layers. The lowest 2 are held at the bulk's places. The cell has r²SCAN+rVV10's own lattice constants. For this record DFT relaxed all but the 32 held atoms of the slab's 77 (AlCo₆₄C₃H₉), in a periodic cell of 9.85 by 9.85 Å at 120° (0.84 nm²) that is 22.5 Å high.", "dft": "Plane-wave PAW DFT in our DFT code, with a cutoff of 510 eV (around which the plane waves fade out), a 3×3 mesh of k-points shifted from Γ by 0.5 and 0.5 of a step, Gaussian smearing of 0.2 eV and a dipole correction. Structures were converged on r²SCAN+rVV10's own forces, to 0.03 eV/Å unless a doubt says otherwise, by our optimiser, in which a learned potential only chooses the next point. Each energy is then a single point with a search for lower electronic states, magnetic ones included. That search keeps the metal's magnetic order.", "search": "Paths were searched with the potential PET-OMat (PET-OMat-S 1.0, learned from PBE with spin), with D3(BJ) added. From 3 choices of reacting atoms it relaxed 199 poses with the bonds half made, tried to climb from 11 of them to saddles, and drove the bonds from 20 other starts, and found 31 paths, repeats included. A second learned potential made 126 further searches for saddles. 5 of the lowest paths were then tried in DFT. The record gives one that runs downhill from the gas if there is one, and otherwise the lowest, preferring those without side reactions. Each saddle has a negative curvature in DFT, and was followed down on both sides. A lower path, or another reaction altogether, may exist.", "zero_point_terms": "They are harmonic, from the vibrations of 8 atoms at and around the reacting bonds, with all the others held. Each is for r²SCAN+rVV10's own states, and needn't suit a method whose value is between others."}, "known_errors": ["This sort of step hasn't been checked against measurements. Where 17 of our saddles' energies from the gas were set against experiments, mostly for small molecules on silicon and metals, r²SCAN+rVV10 was off by 0.38 eV on average (70% of their mean size), and too low in 16. On the same structures the error was 0.30 eV (55%) in rev-vdW-DF2, 0.28 eV (51%) in RPBE.", "In 97 random steps of this kind, searched with one potential, a second search with twice the tries found a path more than 0.1 eV lower, or one with no barrier, in 16, where barriers averaged 0.9 eV. Three slower ones hadn't ended, and neither search can find a mechanism that wasn't among its routes.", "On our structures, mostly of non-metals, VASP's single points repeated 133 of r²SCAN+rVV10's barriers to 0.008 eV on average (1% of their mean size), and 159 reaction energies to 0.012 eV (1%). A finer k-mesh moved such values by under 0.01 eV on average (under 1%), and by 0.17 eV at most.", "Energies are electronic ones, extrapolated to no smearing, with no zero-point, thermal or entropy terms and no spin–orbit coupling. They hold for this slab and coverage, and the slab's size wasn't varied for this case."], "reacting_bonds": {"site_and_mechanism": "towards a Co atom bonded to one Al and nine Co", "bonds_to_break": ["Al65–C66"], "pairs_that_the_search_drew_together": ["C66–Co54"]}, "outcome": "One saddle was found on the path.", "values": [{"quantity": "barrier", "definition": "The energy of the saddle less that of the surface before the step.", "eV": {"r²SCAN+rVV10": 1.3, "rev-vdW-DF2": 1.24, "RPBE": 1.66}, "agreement": "The slab's 2 methods with dispersion span 0.06 eV, or 5% of r²SCAN+rVV10's value.", "zero_point_term_to_add_eV": {"r²SCAN+rVV10": -0.05}}, {"quantity": "reverse barrier", "definition": "The energy of the saddle less that of the path's end.", "eV": {"r²SCAN+rVV10": 0.46, "rev-vdW-DF2": 0.5, "RPBE": 0.4}, "agreement": "The slab's 2 methods with dispersion span 0.04 eV, or 9% of r²SCAN+rVV10's value.", "zero_point_term_to_add_eV": {"r²SCAN+rVV10": -0.02}}, {"quantity": "reaction energy", "definition": "The energy of the path's end less that of the surface before the step. It's negative where the step releases energy. The product is the minimum in which this path ends, and may not be the lowest.", "eV": {"r²SCAN+rVV10": 0.83, "rev-vdW-DF2": 0.74, "RPBE": 1.26}, "zero_point_term_to_add_eV": {"r²SCAN+rVV10": -0.04}}], "rate_constants": {"about": "log₁₀ of rates in s⁻¹ over one saddle at one site, by harmonic transition-state theory. Each takes its method's energies, and r²SCAN+rVV10's quantum vibrations of the atoms that the zero-point terms cover, with those under 50 cm⁻¹ raised to that. The spread is that of the methods with dispersion. It isn't the whole error, since tunnelling, other paths, anharmonic motion and the other atoms' entropy are left out. None is given where a barrier is too low for the theory, or from a molecule that the method binds by under 3kT. They haven't been checked against measurements, and aren't rates of growth or etching.", "tables": [{"of": "From the surface before the step over the saddle.", "rates": [{"celsius": 100, "log10_per_second": {"r²SCAN+rVV10": -4.9, "rev-vdW-DF2": -4.1, "RPBE": -9.8}, "spread_in_decades": 0.8}, {"celsius": 200, "log10_per_second": {"r²SCAN+rVV10": -1.3, "rev-vdW-DF2": -0.7, "RPBE": -5.2}, "spread_in_decades": 0.6}, {"celsius": 300, "log10_per_second": {"r²SCAN+rVV10": 1.0, "rev-vdW-DF2": 1.5, "RPBE": -2.2}, "spread_in_decades": 0.5}, {"celsius": 400, "log10_per_second": {"r²SCAN+rVV10": 2.6, "rev-vdW-DF2": 3.0, "RPBE": -0.1}, "spread_in_decades": 0.4}]}, {"of": "Backwards from the path's end over the saddle.", "rates": [{"celsius": 100, "log10_per_second": {"r²SCAN+rVV10": 6.6, "rev-vdW-DF2": 6.2, "RPBE": 7.5}, "spread_in_decades": 0.4}, {"celsius": 200, "log10_per_second": {"r²SCAN+rVV10": 7.9, "rev-vdW-DF2": 7.6, "RPBE": 8.7}, "spread_in_decades": 0.3}, {"celsius": 300, "log10_per_second": {"r²SCAN+rVV10": 8.8, "rev-vdW-DF2": 8.5, "RPBE": 9.4}, "spread_in_decades": 0.3}, {"celsius": 400, "log10_per_second": {"r²SCAN+rVV10": 9.4, "rev-vdW-DF2": 9.1, "RPBE": 9.9}, "spread_in_decades": 0.3}]}]}, "notes": ["A separate search over sites and conformers found no product of this equation alone that lies more than 0.05 eV below this path's."], "states": {"about": "All of these are r²SCAN+rVV10's, unless a key names another method. An atom's number is its place in the cell, and a bonded neighbour is any atom within about 1.3 times the sum of the covalent radii, which at a saddle can be a mere contact. Energies count from the surface before the step, with any arriving gas far away. An imaginary wavenumber is from DFT's curvature along a direction that the optimiser's model gave, so its size is a lower limit. Stiff vibrations are the harmonic ones above 1300 cm⁻¹, of the atoms around the reacting bonds alone. Atoms' moments are Hirshfeld's. A d band's centre is taken from 10 eV below the Fermi level to 5 eV above. The dipole is the whole cell's, and is positive where its positive end is on top.", "in_order": [{"state": "the surface before the step", "is": "a minimum", "energy_eV": 0.0, "lengths_Å": {"Al65–C66": 1.95, "C66–Co54": 4.15}, "stiff_vibrations_per_cm": [1436, 1437, 3019, 3095, 3097], "bonded_neighbours_Å": {"Co54": "9 Co at 2.41 to 2.50, Al65 2.43", "Al65": "C66 1.95, Co58 2.40, Co53 2.41, Co54 2.43", "C66": "H67 1.09, H68 1.09, H69 1.09, Al65 1.95"}, "bader_charges_e": {"Co54": -0.39, "Al65": 1.83, "C66": -0.77}, "moments_muB": {"cell": 114.25, "Co54": 1.63, "Al65": -0.15, "C66": -0.01}, "work_function_eV": 4.06, "d_band_centres_from_the_fermi_level_eV": {"Co54": -1.82}, "cell's_moment_by_method_muB": {"r²SCAN+rVV10": 114.3, "rev-vdW-DF2": 105.1, "RPBE": 106.3}, "dipole_e_Å": 0.5}, {"state": "the path's start", "is": "a minimum", "energy_eV": 0.0, "lengths_Å": {"Al65–C66": 1.95, "C66–Co54": 4.14}}, {"state": "the saddle", "is": "a saddle", "energy_eV": 1.3, "lengths_Å": {"Al65–C66": 2.33, "C66–Co54": 2.11}, "imaginary_wavenumber_per_cm": 126, "stiff_vibrations_per_cm": [1388, 1392, 2585, 2867, 2940], "bonded_neighbours_Å": {"Co54": "C66 2.11, Al65 2.33, 9 Co at 2.41 to 2.57", "Al65": "Co54 2.33, Co58 2.39, Co53 2.40, C66 2.33", "C66": "H67 1.10, H68 1.11, H69 1.13, Co54 2.11, Al65 2.33"}, "bader_charges_e": {"Co54": -0.21, "Al65": 1.16, "C66": -0.49}, "moments_muB": {"cell": 114.87, "Co54": 1.49, "Al65": 0.11, "C66": 0.02}, "work_function_eV": 3.86, "dipole_e_Å": 0.6}, {"state": "the path's end", "is": "a minimum", "energy_eV": 0.83, "lengths_Å": {"Al65–C66": 3.88, "C66–Co54": 2.23}, "stiff_vibrations_per_cm": [1350, 1367, 2842, 2898, 2921], "bonded_neighbours_Å": {"Co54": "C66 2.23, 9 Co at 2.47 to 2.51, Al65 2.86", "Al65": "Co53 2.32, Co58 2.32, Co57 2.63, Co54 2.86", "C66": "H69 1.10, H68 1.11, H67 1.11, Co50 2.15, Co55 2.15, Co54 2.23"}, "bader_charges_e": {"Co54": 0.12, "Al65": 0.89, "C66": -0.48}, "moments_muB": {"cell": 115.0, "Co54": 1.8, "Al65": 0.08, "C66": 0.02}, "work_function_eV": 3.9, "dipole_e_Å": 0.58, "other_bonds_since_the_reactants": "Co50–C66, Co55–C66 and Co57–Al65 formed"}]}, "structures": {"about": "Positions in Å of the reacting groups and the atoms that hold them, with the vacuum along +z. The slab is periodic in its plane, so two bonded atoms may be printed a cell apart. The minima and saddles are r²SCAN+rVV10's.", "the path's start": "Co50 -4.92 11.38 11.97; Co53 -1.24 9.22 12.00; Co54 -2.49 11.39 12.00; Co55 -3.70 13.51 11.97; Co57 1.18 9.27 12.00; Co58 0.02 11.40 12.00; Al65 -1.21 10.65 13.93; C66 -1.24 10.65 15.88; H67 -2.13 10.15 16.26; H68 -1.24 11.68 16.27; H69 -0.36 10.14 16.28", "the saddle": "Co50 -4.95 11.36 11.97; Co53 -1.24 9.22 12.00; Co54 -2.54 11.42 12.07; Co55 -3.69 13.53 11.98; Co57 1.19 9.27 11.98; Co58 0.03 11.40 12.00; Al65 -1.27 10.70 13.88; C66 -3.28 11.89 13.99; H67 -4.25 11.41 14.19; H68 -3.40 12.98 14.13; H69 -2.73 11.65 14.95", "the path's end": "Co50 -4.92 11.37 12.04; Co53 -1.25 9.18 11.95; Co54 -2.42 11.35 12.14; Co55 -3.69 13.51 12.04; Co57 1.18 9.27 12.03; Co58 0.05 11.43 11.95; Al65 -0.45 10.21 13.87; C66 -3.80 12.15 13.70; H67 -4.72 11.65 14.09; H68 -3.83 13.19 14.09; H69 -2.96 11.66 14.21"}, "run_times": ["search for the lowest product with the learned potential PET-OMat and D3(BJ), 3 runs (77 atoms): 157 to 176 s each on 16 vCPUs (AMD EPYC, Intel Xeon).", "first guesses at the step's saddles with the learned potential PET-OMat and D3(BJ), 3 runs (77 atoms): 142 to 242 s each on 16 vCPUs (AMD EPYC, Intel Xeon).", "relaxations with a learned potential, and not DFT, 3 runs (77 atoms): 26 to 42 s each on one shared H100.", "checks of the proposed structures with the learned potential PET-OMat and D3(BJ), 4 runs (77 atoms): 15 to 44 s each on 8 vCPUs (AMD EPYC, Intel Xeon).", "r²SCAN+rVV10 relaxation in our DFT code, with the learned potential PET-OMat choosing the steps, 14 runs (64 to 77 atoms): 334 to 1,138 s each on 16 vCPUs (AMD EPYC, Intel Xeon).", "r²SCAN+rVV10 single point in our DFT code, with a search for lower electronic states, 17 runs (64 to 77 atoms): 298 to 887 s each on 16 vCPUs (AMD EPYC, AMD EPYC 9755, Intel Xeon, Intel Xeon 6975P-C).", "r²SCAN+rVV10 relaxation of a molecule in our DFT code, with the learned potential PET-MAD choosing the steps (13 atoms): 20 s on 8 vCPUs (AMD EPYC).", "r²SCAN+rVV10 single point of a molecule in our DFT code, with a search for lower electronic states (13 atoms): 33 s on 8 vCPUs (AMD EPYC).", "search for the step's paths with the learned potential PET-OMat and D3(BJ) (77 atoms): 1,035 s on 16 vCPUs (AMD EPYC).", "searches for saddles and their ends with a learned potential, and not DFT, 3 runs (77 atoms): 8 to 91 s each on one shared H100.", "turning groups about their bonds, with no energies: 3 s on 4 vCPUs (Intel Xeon).", "r²SCAN+rVV10 search for saddles and their ends in our DFT code, with the learned potential PET-OMat choosing the steps (77 atoms): 5,149 s on 16 vCPUs (Intel Xeon).", "rev-vdW-DF2 single point in our DFT code, with a search for lower electronic states (77 atoms): 449 s on 16 vCPUs (Intel Xeon).", "RPBE single point in our DFT code, with a search for lower electronic states (77 atoms): 149 s on 16 vCPUs (AMD EPYC).", "rev-vdW-DF2 single points on 2 structures in our DFT code, with a search for lower electronic states (77 atoms): 452 s on 16 vCPUs (AMD EPYC 9755).", "RPBE single points on 2 structures in our DFT code, with a search for lower electronic states (77 atoms): 371 s on 16 vCPUs (Intel Xeon).", "r²SCAN+rVV10 force constants by finite differences in our DFT code, 3 runs (77 atoms): 1,855 to 3,655 s each on 16 vCPUs (AMD EPYC, Intel Xeon)."]}